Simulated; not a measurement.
{"formula": "BiB3O6", "space_group": "C2", "property": "orbital make-up of the electronic states", "method": {"name": "r²SCAN, with Löwdin's projections of the states", "program": "our DFT code", "known_error": "In our tests on 61 crystals, our DFT code and VASP agreed within 0.05 eV on a centre and 1 point on a share nine times in ten, but another choice of orbitals often changes a share by 10 to 60% of itself, and typically moves a centre by 0.1 eV, or by 0.3 for an early metal's d and 0.7 for a metal's p."}, "notes": ["Our DFT code projects the states on free atoms' orbitals, made orthogonal by Löwdin's method, and our own script averages over energy, so counts and shares are approximate.", "A shell's centre is the mean energy of the middle 80% of its filled states, over all its element's atoms, and its marks are the means around their 10% and 90% points. Its count includes its share of the bonds, so a formally empty shell has one too.", "What a shell has below the lowest energy that is counted, as in the 2s bands of N, O and F, is left out, so its count can be short.", "Energies are from the valence-band top, and states are counted down to −12 eV, or −17 for Bi 6s. A shell may have gaps between its marks, so its centre is a mean and needn't be a level. Weight in a distant band can pull a mark far out, and the centre too.", "The shares of the highest filled and the lowest empty state are means over any states that are degenerate with them. Those within 0.3 eV can differ, since a flatter band nearby can outweigh that state.", "The rest of the states lies in shells that aren't named, such as most elements' outer s, or in no orbital, as between the atoms.", "These states are calculated without spin–orbit coupling, which would split Bi 6p.", "The remaining notes are on the crystal's structure and ground state.", "A real form can lie above another if it is made at high pressure or temperature. DFT can also misrank two forms, as r²SCAN puts rutile above anatase, and hcp Co above bcc.", "With spin–orbit coupling a gap in r²SCAN is usually too narrow, so it needn't be nearer the real one than the gap without."], "values": {"filled_shells": {"Bi 6s": {"electrons_per_atom": 1.8, "centre_eV": -7.8, "lower_mark_eV": -10.1, "upper_mark_eV": -1.0}, "Bi 6p": {"electrons_per_atom": 1.3, "centre_eV": -3.57, "lower_mark_eV": -5.9, "upper_mark_eV": -1.1}, "B 2p": {"electrons_per_atom": 1.1, "centre_eV": -5.1, "lower_mark_eV": -7.6, "upper_mark_eV": -2.5}, "O 2p": {"electrons_per_atom": 4.9, "centre_eV": -3.11, "lower_mark_eV": -7.5, "upper_mark_eV": -0.7}}, "shares_within_0.3_eV_of_the_valence_band_top_percent": {"O 2p": 81, "Bi 6s": 11, "Bi 6p": 6, "the rest": 2}, "shares_within_0.3_eV_of_the_conduction_band_bottom_percent": {"Bi 6p": 68, "O 2p": 11, "B 2p": 6, "the rest": 14}, "shares_of_the_highest_filled_state_percent": {"O 2p": 79, "Bi 6s": 12, "Bi 6p": 8, "the rest": 2}, "shares_of_the_lowest_empty_state_percent": {"Bi 6p": 69, "O 2p": 9, "B 2p": 6, "the rest": 16}}, "structure": {"cell": {"a": 7.089, "b": 5.08, "c": 6.546, "beta": 105.25}, "sites": [["Bi", "2a", 0, 0, 0], ["B", "2b", 0, 0.7147, 0.5], ["B", "4c", 0.2485, 0.5587, 0.3051], ["O", "4c", 0.0928, 0.8896, 0.6829], ["O", "4c", 0.1478, 0.549, 0.452], ["O", "4c", 0.2084, 0.7035, 0.1227]], "relaxed_in": "r²SCAN", "starting_structure": "a calculated one from the Materials Project"}, "ground_state": {"method": "r²SCAN", "program": "our DFT code", "energy_above_hull_meV_per_atom": 12, "magnetic_order": "none"}, "notes_on_the_results": {"notes": ["The remaining notes are on the crystal's structure and ground state.", "The crystal's relaxation began in space group P1 with 10 atoms in the primitive cell, and ended within 0.03 Å of the higher symmetry of space group C2.", "The crystal lies 12 meV per atom above another structure of this formula, one from the Materials Project in space group Pca2_1.", "Without spin–orbit coupling, a wide gap in r²SCAN of an oxide of Bi is typically within about 10% of the measured edge of absorption."]}, "run_times": {"this_property": ["Our DFT code, r²SCAN single point with density of states (10 atoms, 144 k-points, 1,764-point k-mesh for the density of states): 20 s on 16 vCPUs (AMD EPYC)."]}}